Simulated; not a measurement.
{"property": "binding energies and charge levels of a defect pair", "host": "β-Ga₂O₃", "formula": "Ga2O3", "space_group": "C2/m", "defect": "Fe on a site of Ga next to Si on a site of Ga", "symbol": "Fe_Ga–Si_Ga", "method": "The defects' values and the gaps are calculated by DFT, and not measured. The main ones are the hybrid HSE06's, with PBE0's and r²SCAN's beside them where those were obtained. The program is the DFT code, a plane-wave PAW code, at 420 eV, with one mean-value k-point in each supercell. In every functional the cell is held at r²SCAN's lattice, and the host's sites and the distances between them are r²SCAN's. At each charge r²SCAN relaxed many starts in the small cell (sites, bonds made or broken, spins and random moves), and the best of those in the main cell. HSE06 then relaxed the best few at the charges that might be stable, with further starts where a carrier might settle on one atom. PBE0, whose gap is wider, relaxed HSE06's lowest states again. Charged cells have Kumagai and Oba's correction (Phys. Rev. B 89, 195205), by our own code, with the static permittivity. Band edges are the perfect crystal's in the same functional, a hybrid's from a coarse mesh plus r²SCAN's change to a fine one, and they aren't shifted to the measured gap. As a check of the size, r²SCAN's lowest structures were relaxed again in the large cell. There is no spin–orbit coupling, dispersion term or vibrational energy. Each run's spin is collinear and fixed. Open shells with no net spin were tried only on dangling bonds in a covalent crystal, or where some moments had turned over by themselves. Holes on separate anions were mostly tried only with parallel spins, so their net spin is undecided.", "known_error": "Against 60 measured levels of pairs, most of them in Si and none a deep one in an oxide, this method's HSE06 missed by 0.09 eV on average and by at most 0.42, so close levels or spins may be in the wrong order, and 14 of the 60 came out metastable or at or beyond a band's edge. Against 18 measured binding energies HSE06 missed by 0.21 eV on average and by at most 0.74, nearly always binding too strongly. Other functionals' values weren't checked against measurements. Levels in wide-gap oxides and nitrides are probably less sure, since they move with the share of exact exchange. The large cell moved about 95% of r²SCAN's levels and bindings by 0.09 eV or less, though it tends to move a layered host's further. Searching 61 defects again, with three times the random moves, found a lower state in HSE06 for 5 of them, by 0.2 to 0.5 eV, and at 7 of 183 stable charges.", "definitions": "The two parts are nearest neighbours of their kinds of site, and an interstitial lies beside its partner or on an atom beside it. A binding energy is the separate parts' energy less the pair's, so it's positive where they attract. At a fixed charge the parts share it in the cheapest way that their counted states allow, which may leave a hole (h⁺) or an electron (e⁻) to the crystal. At a given Fermi level each has its own stable charge, and electrons come and go at that level. A neutral defect is the lowest of its neutral state and its charged ones with their carriers given to the crystal, at the band's edge or self-trapped. Each charge has the lowest sites, shape and spin that were found for it, so a level may join states on unlike sites. Levels are thermodynamic. Stable charges, structures and unlabelled values are HSE06's. A level at or just beyond an edge is of a localised state, and may lie inside the real gap, above all where HSE06's is too narrow. Another functional's values are for the same charges, from its own valence band, and may lie outside its own gap. They're left out where no such state was obtained in it, or its lowest isn't counted. A state isn't counted if a carrier has over 30% of its weight spread on the far half of the atoms, so shallow, hydrogen-like levels are missing, and such a donor or acceptor shows as charged across the gap. Nor is one in which the host breaks down at an extreme charge, by joining its anions with more holes than the parts bring or by further atoms leaving their sites, though most that have a milder charge's shape do count, as do most pairs with v_O at +2. Such states weren't searched in full. A state's energy is its cell's less the perfect cell's, with its electrons exchanged at the valence band's top and no reservoir for its atoms. Its nearest atoms are in Å from its middle. An atom's moment is the spin in its share of the cell, which can be a neighbour's dangling bond's. A small v is a vacancy.", "notes_with_values_in_HSE06_unless_they_name_another_method": ["Some of these results are doubtful; see the notes after them."], "band_gap_eV": {"HSE06": 4.18, "PBE0": 4.9, "r2SCAN": 3.03}, "binding_energies": {"at_fixed_charge": [{"reaction": "Fe_Ga(+1) + Si_Ga(+1) → Fe_Ga–Si_Ga(+2)", "binding_eV": {"HSE06": -0.22, "PBE0": -0.22, "r2SCAN": -0.3, "r2SCAN_in_the_large_cell": -0.29}}, {"reaction": "Fe_Ga(0) + Si_Ga(+1) → Fe_Ga–Si_Ga(+1)", "binding_eV": {"HSE06": 0.03, "PBE0": 0.03, "r2SCAN": 0.04, "r2SCAN_in_the_large_cell": 0.03}}, {"reaction": "Fe_Ga(-1) + Si_Ga(+1) → Fe_Ga–Si_Ga(0)", "binding_eV": {"HSE06": 0.46, "PBE0": 0.47, "r2SCAN": 0.43, "r2SCAN_in_the_large_cell": 0.41}}], "by_fermi_level_in_HSE06": [{"fermi_level": "the host's own trapped hole's", "reaction": "Fe_Ga(+1) + Si_Ga(+1) → Fe_Ga–Si_Ga(+2)", "binding_eV": {"HSE06": -0.22}}, {"fermi_level": "mid-gap", "reaction": "Fe_Ga(0) + Si_Ga(+1) → Fe_Ga–Si_Ga(+1)", "binding_eV": {"HSE06": 0.03}}, {"fermi_level": "the conduction band's bottom", "reaction": "Fe_Ga(-1) + Si_Ga(+1) → Fe_Ga–Si_Ga(0)", "binding_eV": {"HSE06": 0.46}}], "between_neutral_defects_in_HSE06": {"binding_eV": {"HSE06": 0.85}, "with_their_carriers_in_the_crystal": ["Si_Ga(+1)"]}}, "stable_charges_in_HSE06": [2, 1, 0], "charge_transition_levels": [{"transition": "(+2/+1)", "above_valence_band_eV": {"HSE06": 0.39, "PBE0": 0.77, "r2SCAN": 0.25, "r2SCAN_in_the_large_cell": 0.26}, "below_conduction_band_in_HSE06_eV": 3.79}, {"transition": "(+1/0)", "above_valence_band_eV": {"HSE06": 3.36, "PBE0": 3.74, "r2SCAN": 2.8, "r2SCAN_in_the_large_cell": 2.8}, "below_conduction_band_in_HSE06_eV": 0.82}], "parts_alone": {"Fe_Ga": {"stable_charges_in_HSE06": [1, 0, -1], "charge_transition_levels": [{"transition": "(+1/0)", "above_valence_band_eV": {"HSE06": 0.64, "PBE0": 1.02, "r2SCAN": 0.58, "r2SCAN_in_the_large_cell": 0.58}, "below_conduction_band_in_HSE06_eV": 3.54}, {"transition": "(0/-1)", "above_valence_band_eV": {"HSE06": 3.79, "PBE0": 4.17, "r2SCAN": 3.19, "r2SCAN_in_the_large_cell": 3.18}, "below_conduction_band_in_HSE06_eV": 0.39}]}, "Si_Ga": {"stable_charges_in_HSE06": [1], "charge_transition_levels": []}}, "states": [{"method": "HSE06", "charge": 2, "stable_for_fermi_levels_eV": [0.0, 0.39], "net_spin_μB": 4, "structure": "One Fe lies on a 6-fold site of Ga, with 6 O at 1.83 to 2.33 Å. One Si lies on a 4-fold site of Ga, with 4 O at 1.64 to 1.66 Å. Those two atoms are 3.52 Å apart. Its largest moments, in μB, are 3.60 on Fe and 0.21 on O.", "energy_eV": {"HSE06": 2446.342}, "of_which_Kumagai_Oba_correction_eV": 0.549, "nearest_atoms": ["Fe 0.75 -0.80 -1.37", "Si -0.75 0.80 1.37", "O -0.33 0.79 2.96", "O -1.64 2.16 1.10", "O -1.63 -0.56 1.08", "O 0.48 0.83 0.27", "O 1.01 0.68 -2.43", "O -1.09 -0.77 -1.66", "O 2.54 -0.71 -0.75", "O 1.10 -2.30 -2.55", "O 0.58 -2.16 -0.01"], "next_state_found": {"method": "HSE06", "higher_by_eV": {"HSE06": 0.05}, "net_spin_μB": 4, "structure": "One Fe lies on a 6-fold site of Ga, with 6 O at 1.84 to 2.17 Å. One Si lies on a 4-fold site of Ga, with 4 O at 1.64 to 1.66 Å. Those two atoms are 3.37 Å apart. Its largest moments, in μB, are 3.64 on Fe and 0.17 on O."}}, {"method": "HSE06", "charge": 1, "stable_for_fermi_levels_eV": [0.39, 3.36], "net_spin_μB": 5, "structure": "One Fe lies on a 6-fold site of Ga, with 6 O at 1.95 to 2.12 Å. One Si lies on a 4-fold site of Ga, with 4 O at 1.64 to 1.65 Å. Those two atoms are 3.29 Å apart. Its largest moments, in μB, are 4.30 on Fe, 0.14 on O, 0.14 on O and 0.12 on O.", "energy_eV": {"HSE06": 2446.735}, "of_which_Kumagai_Oba_correction_eV": 0.134, "nearest_atoms": ["Fe -1.62 0.00 0.29", "Si 1.62 0.00 -0.29", "O 1.20 0.00 -1.88", "O 2.51 -1.37 -0.03", "O 2.51 1.36 -0.02", "O 0.41 0.00 0.83", "O -1.28 -1.55 -0.84", "O -1.29 1.55 -0.84", "O -3.56 0.00 0.00", "O -1.74 1.51 1.76", "O -1.74 -1.51 1.76"], "next_state_found": {"method": "HSE06", "higher_by_eV": {"HSE06": 0.21}, "net_spin_μB": 5, "structure": "One Fe lies on a 4-fold site of Ga, with 4 O at 1.84 to 1.92 Å. One Si lies on a 4-fold site of Ga, with 4 O at 1.64 to 1.66 Å. Those two atoms are 3.01 Å apart. Its largest moments, in μB, are 4.23 on Fe, 0.20 on O, 0.19 on O, 0.15 on O and 0.13 on O."}}, {"method": "HSE06", "charge": 0, "stable_for_fermi_levels_eV": [3.36, 4.18], "net_spin_μB": 4, "structure": "One Fe lies on a 6-fold site of Ga, with 6 O at 2.05 to 2.20 Å. One Si lies on a 4-fold site of Ga, with 4 O at 1.63 to 1.66 Å. Those two atoms are 3.36 Å apart. Its largest moments, in μB, are 3.69 on Fe.", "energy_eV": {"HSE06": 2450.097}, "of_which_Kumagai_Oba_correction_eV": 0, "nearest_atoms": ["Fe -1.46 -0.76 -0.32", "Si 1.46 0.76 0.32", "O 0.61 -0.60 0.07", "O 1.88 0.77 1.92", "O 0.57 2.12 0.06", "O 2.68 0.77 -0.81", "O -1.86 -2.39 0.87", "O -1.88 0.86 0.88", "O -3.43 -0.78 -1.08", "O -1.32 0.87 -1.77", "O -1.32 -2.40 -1.78"], "next_state_found": {"method": "HSE06", "higher_by_eV": {"HSE06": 0.06}, "net_spin_μB": 4, "structure": "One Fe lies on a 6-fold site of Ga, with 6 O at 2.00 to 2.35 Å. One Si lies on a 4-fold site of Ga, with 4 O at 1.64 to 1.65 Å. Those two atoms are 3.48 Å apart. Its largest moments, in μB, are 3.68 on Fe."}}], "search": {"charges_tried": [-1, 0, 1, 2, 3, 4], "r2SCAN_relaxations_in_the_small_cell": 364, "r2SCAN_relaxations_in_the_main_cell": 34, "HSE06_relaxations": 16}, "host_crystal": {"lattice": "relaxed in r²SCAN", "primitive_cell_Å": ["0.0000 3.0389 0.0000", "-1.3883 0.0000 5.6397", "6.1273 -1.5195 0.0024"], "atoms_Å": ["Ga 0.7000 0.0000 1.6630", "Ga 4.0390 1.5195 3.9792", "Ga 3.9246 0.0000 1.0480", "Ga 0.8144 1.5195 4.5941", "O 1.1667 0.0000 3.4363", "O 3.5723 1.5195 2.2059", "O 2.0360 0.0000 0.3591", "O 2.7030 1.5195 5.2830", "O 5.0319 0.0000 4.2674", "O -0.2929 1.5195 1.3748"], "static_permittivity_in_r2SCAN_xx_yy_zz": [10.2, 10.4, 12.2], "supercells": {"small": {"atoms": 80, "nearest_image_Å": 9.5}, "main": {"atoms": 170, "nearest_image_Å": 12.6, "matrix": [[-2, -2, -1], [-4, 1, 0], [1, -1, -2]], "k_point": [0.23, -0.188, -0.083]}, "large": {"atoms": 340, "nearest_image_Å": 16.3}}}, "notes_on_the_results": {"notes_with_values_in_HSE06_unless_they_name_another_method": ["Fe_Ga(+1) has another spin within 0.1 eV, so its spin is undecided.", "In HSE06 the host traps a hole by itself, 0.24 eV from the band's edge, so a further one that a defect holds no more than 0.05 eV deeper isn't counted."]}, "run_times": ["search of many r²SCAN relaxations, four at a time, in the small cell, 9 runs (80 atoms): 773 to 2,892 s each on 16 vCPUs (AMD EPYC).", "r²SCAN relaxation, in the main cell, 36 runs: 52 to 439 s each on 8 vCPUs (AMD EPYC, Intel Xeon).", "HSE06 band edges, in the primitive cell (10 atoms): 16 s on 32 vCPUs (AMD EPYC).", "r²SCAN band edges, in the primitive cell, 2 runs (10 atoms): 4 to 44 s each on 32 vCPUs (AMD EPYC).", "HSE06 relaxation, in the main cell, 17 runs: 7 to 21 s each on one H100.", "r²SCAN relaxation, in the large cell: 58 s on 32 vCPUs (AMD EPYC).", "r²SCAN relaxation, in the large cell, 3 runs: 10 to 11 s each on one H100.", "PBE0 relaxation, in the main cell, 4 runs: 7 to 16 s each on one H100.", "PBE0 band edges, in the primitive cell (10 atoms): 13 s on 32 vCPUs (AMD EPYC)."]}